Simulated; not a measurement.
{"formula": "Ca5P3H", "space_group": "P6_3/mcm", "property": "elastic stiffness", "method": {"name": "r²SCAN, from the stresses under small strains with the atoms relaxed, at 0 K", "program": "dft", "known_error": "In our tests of r²SCAN on semiconductors and insulators without moments, the bulk modulus was typically 6% from the measured one (167 crystals), and the shear modulus 4%, mostly too high (57)."}, "caution": "Some of these results are doubtful; see the notes after them.", "structure": {"cell": {"a": 8.245, "c": 6.555}, "sites": [["Ca", "4d", "1/3", "2/3", 0], ["Ca", "6g", 0.2492, 0, 0.25], ["P", "6g", 0.6094, 0, 0.25], ["H", "2b", 0, 0, 0]], "relaxed_in": "r²SCAN", "starting_structure": "a calculated one from the Materials Project"}, "values": {"bulk_modulus_GPa": null, "shear_modulus_GPa": null, "young_modulus_GPa": null, "poisson_ratio": null, "elastically_stable": null, "elastic_constants_GPa": null, "density_g_per_cm3": 2.53}, "ground_state": {"method": "r²SCAN", "program": "dft", "energy_above_hull_meV_per_atom": 0, "magnetic_order": "none"}, "notes_on_the_results": {"notes": ["A strain of about 1% moves atoms by up to 0.17 Å, too far for the stresses to be taken as linear in it, so there are no reliable elastic constants. The crystal is very soft along that motion, or unstable. Atoms of the site Ca2, counting that element's sites in the structure's order, move furthest, one of them roughly along c, under the strain ε₁ = −0.2%, ε₂ = −0.8%, ε₄ = −0.7%, ε₅ = +1.3%, ε₆ = −0.9% (x along a and y in the plane of a and b).", "A linear fit to the stresses all the same gives, in GPa, C₁₁ = 139, C₁₂ = 31.7, C₁₃ = 27.7, C₃₃ = 72.8, C₄₄ = 12.1 (atoms relaxed under strains of about 1%, x along a and y in the plane of a and b). Hill's mean of those gives a bulk modulus of 55.7 GPa and a shear modulus of 27.3 GPa. These numbers may be far off, and don't count as results.", "The remaining notes are on the crystal's structure and ground state.", "At its size, the gap in r²SCAN is typically 20 to 40% too narrow, by our tests, and can be under half the real one."]}, "run_times": {"this_property": ["r²SCAN relaxation in a fixed cell for the elastic constants, 4 runs (18 atoms, 175 k-points): from 14 s (3 steps) to 48 s (5 steps) on 16 vCPUs (AMD EPYC), summing to 2.1 min."]}}